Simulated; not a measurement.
{"formula": "NaBeMnSe3", "space_group": "Cmcm", "property": "orbital make-up of the electronic states", "method": {"name": "r²SCAN, with Löwdin's projections of the states", "program": "our DFT code", "known_error": "In our tests on 61 crystals, our DFT code and VASP agreed within 0.05 eV on a centre and 1 point on a share nine times in ten, but another choice of orbitals often changes a share by 10 to 60% of itself, and typically moves a centre by 0.1 eV, or by 0.3 for an early metal's d and 0.7 for a metal's p."}, "notes": ["Our DFT code projects the states on free atoms' orbitals, made orthogonal by Löwdin's method, and our own script averages over energy, so counts and shares are approximate.", "A shell's centre is the mean energy of the middle 80% of its filled states, over all its element's atoms, and its marks are the means around their 10% and 90% points. Its count includes its share of the bonds, so a formally empty shell has one too.", "Energies are from the Fermi level, and states are counted down to −12 eV, or −17 for Se 4p. A shell may have gaps between its marks, so its centre is a mean and needn't be a level. Weight in a distant band can pull a mark far out, and the centre too.", "Densities of states are of both spins, and are converged to about 5%, except beside narrow peaks and in dips. Those at the Fermi level are averaged over about 0.1 eV, so beside a steep edge they take in its tail.", "The rest of the states lies in shells that aren't named, such as most elements' outer s, or in no orbital, as between the atoms. Most metals' empty p shells aren't projected on, so their neighbours' counts and shares take in part of that weight.", "These states are calculated without spin–orbit coupling, which would split Se 4p.", "The remaining notes are on the crystal's structure and ground state.", "Without a U, r²SCAN can turn an insulating sulfide or selenide with moments into a metal, as r²SCAN did GaV₄S₈ in our tests, though most such metals had no gap in HSE06 either.", "r²SCAN can give a metal moments that are too large, or that the real one lacks, and can choose the wrong order."], "values": {"filled_shells": {"Mn 3d": {"electrons_per_atom": 5.3, "centre_eV": -3.46, "lower_mark_eV": -4.7, "upper_mark_eV": -1.8}, "Se 4p": {"electrons_per_atom": 4.7, "centre_eV": -2.95, "lower_mark_eV": -5.0, "upper_mark_eV": -1.1}}, "states_at_the_fermi_level_per_eV_per_atom": 0.23, "mean_states_per_eV_per_atom_in_ranges_from_the_fermi_level": {"−1.5 to 0 eV": 0.3, "−0.3 to 0 eV": 0.21, "0 to 0.3 eV": 0.25, "0 to 1.5 eV": 0.11}, "shares_at_the_fermi_level_percent": {"Se 4p": 64, "Mn 3d": 29, "the rest": 7}, "states_at_the_fermi_level_per_eV_per_atom_of_its_element": {"Mn 3d": 0.4, "Se 4p": 0.3}}, "structure": {"cell": {"a": 3.651, "b": 13.359, "c": 10.258}, "sites": [["Na", "4c", 0, 0.251, 0.25], ["Be", "4c", 0, 0.5268, 0.25], ["Mn", "4a", 0, 0, 0], ["Se", "4c", 0, 0.9275, 0.25], ["Se", "8f", 0, 0.3789, 0.57]], "relaxed_in": "r²SCAN", "starting_structure": "a calculated one from the Open Quantum Materials Database"}, "ground_state": {"method": "r²SCAN", "program": "our DFT code", "energy_above_hull_meV_per_atom": 33, "magnetic_order": "antiferromagnetic"}, "notes_on_the_results": {"notes": ["Within 1.5 eV of the Fermi level the density of states, per eV and atom and averaged over about 0.1 eV, is highest (0.71) at the lower end of that range. Unaveraged, it is under 0.002, as in a gap or a very light band, from about +0.92 to +1.62 eV."]}, "run_times": {"this_property": ["Our DFT code, r²SCAN single point with density of states (24 atoms, 120 k-points, 700-point k-mesh for the density of states, spin-polarised): 8.8 min on 16 vCPUs (Intel Xeon)."]}}